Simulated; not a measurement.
{"formula": "CaMg5Ga2", "space_group": "Immm", "property": "plasma frequency and Fermi velocity", "method": {"name": "r²SCAN", "program": "The DFT code and BoltzTraP2 26.3.1", "known_error": "In our tests on 28 metals, its plasma frequencies missed the measured ones by 13% in the median and were mostly too high, most of all in the magnets Fe and FeSn, at 1.7 and 2.6 times the measured."}, "notes": ["BoltzTraP2 interpolated the bands from 1319 irreducible k-points. The sums over the Fermi surface are at 300 K, without spin–orbit coupling. The plasma frequency is Drude's, unscreened. All electrons are taken to have one mean free path λ, which isn't calculated. Correlations that make electrons heavier are left out."], "structure": {"cell": {"a": 4.372, "b": 8.253, "c": 10.214}, "sites": [["Ca", "2a", 0, 0, 0], ["Mg", "2d", 0.5, 0, 0.5], ["Mg", "8l", 0, 0.1816, 0.3405], ["Ga", "4j", 0.5, 0, 0.2309]], "relaxed_in": "r²SCAN", "starting_structure": "a calculated one from the Alexandria database"}, "values": {"plasma_frequency_eV": 4.67, "rms_fermi_velocity_1e5_m_per_s": 7.37, "resistivity_times_mean_free_path_1e-16_ohm_m2": 17.3, "lowest_plasma_frequency_eV": 4.48, "highest_plasma_frequency_eV": 4.97, "resistivity_times_mean_free_path_along_best_axis_1e-16_ohm_m2": 15.3, "resistivity_times_mean_free_path_along_worst_axis_1e-16_ohm_m2": 18.7}, "ground_state": {"method": "r²SCAN", "program": "dft", "energy_above_hull_meV_per_atom": 13, "magnetic_order": "none"}, "notes_on_the_results": {"notes": ["The plasma frequency is 4.97 eV along c, 4.53 along a and 4.48 along b, with a root mean square of 4.67. On their own k-mesh, these sums have 0.35 states per eV and atom at the Fermi level.", "The resistivity times λ is 15.3 × 10⁻¹⁶ Ω m² along c, 18.5 along a and 18.7 along b, with a harmonic mean of 17.3."]}, "run_times": {"this_property": ["r²SCAN single point with band energies (8 atoms, 288 k-points, bands at 78 k-points): 22 s on 4 vCPUs (AMD EPYC).", "r²SCAN single point with band energies, 6 runs (8 atoms, 288 k-points): from 11 s (bands at 192 k-points) to 17 s (bands at 1,319 k-points) on 16 vCPUs (AMD EPYC), summing to 80 s.", "BoltzTraP2, band interpolation and Boltzmann transport, 4 runs (8 atoms): from 9 s (5 bands, 560 irreducible k-points) to 19 s (6 bands, 1,319 irreducible k-points) on 4 vCPUs (AMD EPYC), summing to 50 s.", "Together these used 26 vCPU-minutes."]}}